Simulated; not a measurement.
{"formula": "C11H8Br2N4", "space_group": "Cc", "property": "orbital make-up of the electronic states", "method": {"name": "r²SCAN+rVV10, with Löwdin's projections of the states", "program": "our DFT code", "known_error": "In our tests on 61 crystals, our DFT code and VASP agreed within 0.05 eV on a centre and 1 point on a share nine times in ten, but another choice of orbitals often changes a share by 10 to 60% of itself, and typically moves a centre by 0.1 eV, or by 0.3 for an early metal's d and 0.7 for a metal's p."}, "notes": ["Our DFT code projects the states on free atoms' orbitals, made orthogonal by Löwdin's method, and our own script averages over energy, so counts and shares are approximate.", "A shell's centre is the mean energy of the middle 80% of its filled states, over all its element's atoms, and its marks are the means around their 10% and 90% points. Its count includes its share of the bonds, so a formally empty shell has one too.", "Energies are from the valence-band top, and states are counted down to −12 eV. A shell may have gaps between its marks, so its centre is a mean and needn't be a level. Weight in a distant band can pull a mark far out, and the centre too.", "The shares of the highest filled and the lowest empty state are means over any states that are degenerate with them. Those within 0.3 eV can differ, since a flatter band nearby can outweigh that state.", "The rest of the states lies in shells that aren't named, such as most elements' outer s, or in no orbital, as between the atoms.", "These states are calculated without spin–orbit coupling, which would split Br 4p.", "The remaining notes are on the crystal's structure and ground state.", "In a crystal of molecules, the gap in r²SCAN+rVV10 was typically 35 to 45% narrower than by G₀W₀ in our tests."], "caution": "Some of these results are doubtful; see the notes after them.", "structure": {"cell": {"a": 24.751, "b": 3.79, "c": 14.961, "beta": 126.29}, "sites": [["C", "4a", 0, 0.0364, 0], ["C", "4a", 0.0065, 0.374, 0.8486], ["C", "4a", 0.0635, 0.2531, 0.9489], ["C", "4a", 0.1312, 0.3124, 0.9817], ["C", "4a", 0.2046, 0.4036, 0.4549], ["C", "4a", 0.2072, 0.2656, 0.3688], ["C", "4a", 0.2635, 0.41, 0.5627], ["C", "4a", 0.2702, 0.1435, 0.4023], ["C", "4a", 0.3255, 0.164, 0.5114], ["C", "4a", 0.4399, 0.368, 0.4013], ["C", "4a", 0.4439, 0.1923, 0.3239], ["H", "4a", 0.0123, 0.5249, 0.7934], ["H", "4a", 0.1091, 0.3403, 0.252], ["H", "4a", 0.1479, 0.1264, 0.2029], ["H", "4a", 0.1713, 0.1851, 0.0593], ["H", "4a", 0.2621, 0.5095, 0.6295], ["H", "4a", 0.3738, 0.0691, 0.5355], ["H", "4a", 0.3924, 0.4233, 0.3869], ["H", "4a", 0.3987, 0.1005, 0.2465], ["N", "4a", 0.0598, 0.0833, 0.0245], ["N", "4a", 0.1412, 0.4935, 0.4228], ["N", "4a", 0.1521, 0.2682, 0.2639], ["N", "4a", 0.3228, 0.295, 0.5919], ["Br", "4a", 0.2782, 0.051, 0.7935], ["Br", "4a", 0.4962, 0.3355, 0.114]], "relaxed_in": "r²SCAN+rVV10", "starting_structure": "a measured one from the Crystallography Open Database"}, "values": {"filled_shells": {"C 2p": {"electrons_per_atom": 2.6, "centre_eV": -5.58, "lower_mark_eV": -10.0, "upper_mark_eV": -1.5}, "H 1s": {"electrons_per_atom": 0.6, "centre_eV": -6.67, "lower_mark_eV": -10.1, "upper_mark_eV": -3.4}, "N 2p": {"electrons_per_atom": 3.7, "centre_eV": -4.51, "lower_mark_eV": -9.6, "upper_mark_eV": -0.8}, "Br 4p": {"electrons_per_atom": 5.0, "centre_eV": -3.01, "lower_mark_eV": -6.1, "upper_mark_eV": -1.5}}, "shares_within_0.3_eV_of_the_valence_band_top_percent": {"N 2p": 48, "C 2p": 45, "Br 4p": 5, "the rest": 2}, "shares_within_0.3_eV_of_the_conduction_band_bottom_percent": {"C 2p": 70, "N 2p": 26, "Br 4p": 1, "the rest": 4}, "shares_of_the_highest_filled_state_percent": {"N 2p": 48, "C 2p": 44, "Br 4p": 5, "the rest": 2}, "shares_of_the_lowest_empty_state_percent": {"C 2p": 68, "N 2p": 29, "the rest": 3}}, "ground_state": {"method": "r²SCAN+rVV10", "program": "our DFT code", "energy_above_hull_meV_per_atom": 331, "magnetic_order": "none"}, "notes_on_the_results": {"notes": ["What a shell has below the lowest energy that is counted, as in the 2s bands of N, O and F, is left out, so its count can be short. That limit may run through a band here, so the marks and centres of H 1s may depend on it."]}, "run_times": {"this_property": ["Our DFT code, r²SCAN+rVV10 single point with density of states (50 atoms, 7×7×7 k-mesh, 15×15×15 k-mesh for the density of states): 17 min on 16 vCPUs (AMD EPYC)."]}}